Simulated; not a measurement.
{"formula": "Rb6MoP4", "space_group": "P6_3mc", "property": "Bader charges", "method": {"name": "r²SCAN+rVV10, with Bader's analysis of the density", "program": "our DFT code", "known_error": "In our tests on over 100 crystals, our DFT code's and VASP's mean charges of an element differed by 0.01 e in the median, and by about 0.3 e at most, in perchlorates, where our DFT code's match a calculation with all the electrons."}, "notes": ["A Bader charge is not an oxidation state: in a salt it's usually smaller, and in an alloy it also counts how the atoms share the space.", "Our own script averages the atoms' charges, and gives any maximum of the density on a bond between two like atoms of a non-metal or metalloid to those atoms."], "caution": "The crystal's structure or ground state is in some doubt; see the notes after the results.", "structure": {"cell": {"a": 10.326, "c": 8.26}, "sites": [["Rb", "6c", 0.1457, 0.8543, 0], ["Rb", "6c", 0.4666, 0.5334, 0.3121], ["Mo", "2b", "1/3", "2/3", 0.7065], ["P", "2b", "1/3", "2/3", 0.9853], ["P", "6c", 0.2098, 0.7902, 0.6179]], "relaxed_in": "r²SCAN+rVV10", "starting_structure": "a calculated one from the Alexandria database"}, "values": {"mean_charges_e": {"Rb": 0.74, "Mo": 1.01, "P": -1.36}, "mean_basin_volumes_Å3": {"Rb": 30.2, "Mo": 17.1, "P": 41.9}}, "ground_state": {"method": "r²SCAN+rVV10", "program": "our DFT code", "energy_above_hull_meV_per_atom": 0, "magnetic_order": "none"}, "notes_on_the_results": {"notes": ["The basins leave out 4% of the cell, where the density is under 0.001 electrons per bohr³.", "The remaining notes are on the crystal's structure and ground state.", "At its size, the gap in r²SCAN+rVV10 is typically 20 to 40% too narrow, by our tests, and can be under half the real one."]}, "run_times": {"this_property": ["Our DFT code, r²SCAN+rVV10 single point with Bader charges (22 atoms, 80 k-points): 24 s on 16 vCPUs (AMD EPYC)."]}}